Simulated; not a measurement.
{"material": "amorphous Sb₁₀Te₉₀", "nominal_atomic_percent": {"Sb": 10.0, "Te": 90.0}, "how_its_cells_were_made": "A learned potential (a NEP) cooled 6 melts of about 100 atoms (starting temperature 1200 K) at 0.7 to 6.3 K/ps, under 0.3 GPa, and another, PET-MAD, annealed them. VASP, in r²SCAN+rVV10 without spin, then relaxed each glass's atoms and volume at 0 K. The melts were cooled under a load, which was chosen to bring six trial glasses near their measured densities. So fast a quench leaves more disorder than a real glass has, and the composition may really crystallise or unmix.", "cells": 5, "density": {"method": "The volume that VASP's r²SCAN+rVV10 gave after the learned potential's quench.", "known_error": "It was about 4% under the measured density in 32 chalcogenide glasses and films.", "g_per_cm3": 5.78}, "thermal_conductivity": {"method": "Calculated by the harmonic theory of Allen and Feldman, in r²SCAN+rVV10 without spin, by our plane-wave PAW DFT code. That relaxed each cell's atoms again at its volume, to 0.003 eV/Å, and found its force constants by perturbation theory, at 300 eV and Γ. They were interpolated to 4×4×4 wavevectors, with the long-ranged forces of the Born charges. Those forces are left out in cells 1, 4 and 5, where the filled and empty levels at that k-point, which may be a defect's, lie within 0.5 eV, and the levels there are smeared by 0.05 eV. A mode's diffusivity sums its couplings to the others by the heat flux, and we gave that sum's delta function a Gaussian's standard deviation of 0.25 meV, which is four spacings of the lower half of the modes. The modes have Bose–Einstein statistics, and the structure is frozen at every temperature. Anharmonicity, the long free paths of sound waves, any electrons' heat and a film's interfaces are left out.", "known_error": "It usually reads low, and it failed its check on changes. For about 35 chalcogenide glasses and films at room temperature, it gave a median of about 0.75 of the measured value, and 0.6 to 1.15 for eight in ten. Most bulk selenides read about 0.7, as did Ge₂Sb₂Te₅, the best-measured film, while one laboratory's films and two Te-rich glasses mostly read high. It followed the changes among bulk Ge–Ga–Se glasses, but among like tellurides it did worse than assuming none. Other temperatures are unchecked, and many such glasses soften or crystallise below 600 K.", "numerical_tests": "In tests on about ten chalcogenide cells, another k-point moved the value at 300 K by up to 4%, and the recommended 500 eV by about 1% at most. Leaving out the Born charges' forces lowered it by 2 to 6%. VASP's force constants, with our own sum, gave 7% more in one cell. Twice the atoms moved GeSe₂'s by −1 ± 3%.", "cautions": ["Some of these results are doubtful; see the notes after them."], "at_300_k_w_per_m_k": 0.15, "its_standard_error_over_the_cells": 0.002, "by_cell_at_300_k_w_per_m_k": {"1": 0.149, "2": 0.148, "3": 0.155, "4": 0.142, "5": 0.153}, "thermal_diffusivity_at_300_k_mm2_per_s": 0.134, "by_temperature_w_per_m_k": {"100 K": 0.141, "150 K": 0.146, "200 K": 0.148, "250 K": 0.149, "300 K": 0.15, "400 K": 0.15, "500 K": 0.15, "600 K": 0.151}, "notes_on_the_results": {"cautions": ["In cells 2, 3 and 4, some interpolated modes away from Γ are imaginary, and are left out."]}}, "minimum_thermal_conductivity": {"method": "Cahill and Pohl's formula, for comparison, with the speeds of sound from Voigt's averages of VASP's r²SCAN+rVV10 elastic constants. For those a learned potential proposed how the ions follow a strain.", "known_error": "It reads high. For about 35 chalcogenides, the value at 300 K was a median 1.3 times the measured one, and 1.1 to 2.1 for eight in ten. Such cells' Young's moduli average about 14% under the measured ones, so the speeds are probably a little low.", "longitudinal_and_transverse_speeds_km_per_s": [2.15, 1.16], "at_300_k_w_per_m_k": 0.22, "at_high_temperature_w_per_m_k": 0.23}, "thermodynamics": {"method": "Our harmonic sums over the same r²SCAN+rVV10 modes of our DFT code, at constant volume.", "known_error": "They weren't checked against measurements. They leave out anharmonicity, expansion, the glass transition and the configurational entropy.", "heat_capacity_j_per_g_k": {"100 K": 0.169, "150 K": 0.183, "200 K": 0.189, "250 K": 0.191, "300 K": 0.193, "400 K": 0.194, "500 K": 0.195, "600 K": 0.195}, "vibrational_entropy_at_300_k_j_per_k_and_mole_of_atoms": 52.1, "zero_point_energy_mev_per_atom": 15.9}, "vibrations": {"method": "Our sums over the same harmonic r²SCAN+rVV10 modes and Allen–Feldman diffusivities of our DFT code, with the cells pooled. A participation ratio is 1 where all atoms share a mode's energy equally.", "known_error": "They weren't checked against measurements. In four cells of various glasses, VASP's wavenumbers agreed within about 5 cm⁻¹ (root mean square). So small a cell describes the lowest band poorly, and overstates a localised mode's participation ratio.", "columns": ["per cent of the modes", "their mean diffusivity in mm²/s", "per cent of the conductivity at 300 K", "their mean participation ratio at Γ", "per cent of the infrared intensity at Γ, by the Born charges of cells 2 and 3"], "by_wavenumber_per_cm": {"0 to 20": [4.4, 0.446, 14.9, 0.48, 2.8], "20 to 40": [14.8, 0.251, 28.0, 0.51, 9.5], "40 to 60": [17.8, 0.174, 23.3, 0.49, 12.6], "60 to 80": [16.6, 0.129, 16.1, 0.43, 19.8], "80 to 100": [11.0, 0.078, 6.4, 0.27, 14.1], "100 to 120": [7.5, 0.065, 3.6, 0.18, 16.7], "120 to 140": [9.2, 0.055, 3.8, 0.22, 12.6], "140 to 160": [11.2, 0.038, 3.1, 0.21, 8.0], "160 to 180": [7.3, 0.013, 0.7, 0.09, 3.8], "180 to 200": [0.2, 0.001, 0.0, 0.04, 0.0]}}, "notes_on_the_results": {"remarks": ["5 of the 6 melts showed Bragg peaks at first, and ended amorphous only when cooled again, faster.", "One melt gave no relaxation. The relaxation stalled."]}, "run_times": ["r²SCAN+rVV10 relaxation, perturbation theory and Allen–Feldman sums in our DFT code, 3 runs (100 atoms): 3,563 to 3,829 s each on 16 vCPUs (AMD EPYC).", "r²SCAN+rVV10 relaxation, perturbation theory with a field and Allen–Feldman sums in our DFT code, 2 runs (100 atoms): 3,828 to 4,177 s each on 16 vCPUs (AMD EPYC)."]}